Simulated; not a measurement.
{"formula": "Y2BrCl2", "space_group": "C2/m", "property": "electric field gradients and quadrupole couplings", "method": {"name": "r²SCAN+rVV10", "program": "dft", "known_error": "In our tests on 74 crystals, 83 quadrupole couplings of various elements lay typically 10% from the measured ones, and within 25% four times in five, though small ones can be far off."}, "notes": ["The gradients are for atoms at rest. Vzz is the tensor's principal value of largest size. A coupling is the size of eQVzz/h, for the isotope's tabulated quadrupole moment Q (Stone, IAEA, INDC(NDS)-0833, 2021). A site's number counts its element's sites in the structure's order."], "caution": "Some of these results are doubtful; see the notes after them.", "structure": {"cell": {"a": 15.039, "b": 3.864, "c": 10.283, "beta": 117.23}, "sites": [["Y", "4i", 0.0904, 0, 0.4511], ["Y", "4i", 0.3653, 0, 0.2136], ["Br", "4i", 0.1497, 0, 0.0134], ["Cl", "4i", 0.2713, 0, 0.3853], ["Cl", "4i", 0.4469, 0, 0.7563]], "relaxed_in": "r²SCAN+rVV10", "starting_structure": "a calculated one from the Open Quantum Materials Database"}, "values": {"sites": {"Y1": {"Vzz_1e21_V_per_m2": -1.13, "asymmetry": 0.44}, "Y2": {"Vzz_1e21_V_per_m2": 1.81, "asymmetry": 0.69}, "Br": {"Vzz_1e21_V_per_m2": -5.27, "asymmetry": 0.9, "isotope": "79Br", "quadrupole_coupling_size_MHz": 39.3, "highest_NQR_line_MHz": 22.2}, "Cl1": {"Vzz_1e21_V_per_m2": 2.98, "asymmetry": 0.79, "Vzz_axis": "at 26° to its shortest bond (to Y)", "isotope": "35Cl", "quadrupole_coupling_size_MHz": 5.89, "highest_NQR_line_MHz": 3.24}, "Cl2": {"Vzz_1e21_V_per_m2": -0.73, "asymmetry": 0.39, "Vzz_axis": "at 64° to its shortest bond (to Y)", "isotope": "35Cl", "quadrupole_coupling_size_MHz": 1.43, "highest_NQR_line_MHz": 0.734}}}, "ground_state": {"method": "r²SCAN+rVV10", "program": "dft", "energy_above_hull_meV_per_atom": 0, "magnetic_order": "none"}, "notes_on_the_results": {"notes": ["By Löwdin's projections, Cl1's p orbital along the axis of Vzz holds 1.78 electrons, and the two across it 1.82 each on average; Cl2's p orbital along the axis of Vzz holds 1.81 electrons, and the two across it 1.80 each on average. These counts move charge from anions to cations, so they compare only between sites with like neighbours, and to about 0.03 electron. In our tests an imbalance of under 0.2 electron followed the gradient poorly.", "Where the asymmetry is near 1, Vzz's sign and axis say little.", "The remaining notes are on the crystal's structure and ground state.", "The crystal's strongest bonds, judged by their lengths, formed layers before its relaxation, and now form a three-dimensional network.", "At its size, the gap in r²SCAN+rVV10 is typically 20 to 40% too narrow, by our tests, and can be under half the real one."]}, "run_times": {"this_property": ["r²SCAN+rVV10 single point with electric field gradients (10 atoms, 160 k-points): 9 s on 16 vCPUs (Intel Xeon).", "r²SCAN+rVV10 single point (10 atoms, 160 k-points): 11 s on 16 vCPUs (Intel Xeon).", "Together these used 5.3 vCPU-minutes."]}}